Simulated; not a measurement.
{"formula": "Li2V2Se3S", "space_group": "P3m1", "property": "effective masses", "method": {"name": "r²SCAN without spin–orbit coupling or phonons, as the bare bands' conductivity masses, averaged over each edge's carriers at 300 K", "program": "The DFT code and BoltzTraP2 26.3.1", "known_error": "We have no test on magnets, whose masses depend strongly on the functional."}, "notes": ["A carrier's mass is the harmonic mean over directions.", "The distance to the next band is the least at one k-point, among the states within 0.1 eV of the edge.", "The masses are averaged over magnetic domains.", "The moments are held in their order, which a real crystal may have lost at 300 K. Another order, even of nearly the same energy, can halve or double a heavy mass.", "Values are capped at 50 mₑ. A heavier mass is only rough, and the interpolation's noise can make it far too light.", "The magnetic cell is 4 times as large as the crystal's primitive cell. That folds the bands, so the next band can be the same one, brought from another wavevector.", "The remaining notes are on the crystal's structure and ground state.", "r²SCAN can choose the wrong magnetic order, or give one to a crystal that really has none."], "caution": "Some of these results are doubtful; see the notes after them.", "structure": {"cell": {"a": 3.464, "c": 13.176}, "sites": [["Li", "1a", 0, 0, 0], ["Li", "1a", 0, 0, 0.4911], ["V", "1a", 0, 0, 0.2322], ["V", "1a", 0, 0, 0.7433], ["Se", "1b", "1/3", "2/3", 0.624], ["Se", "1b", "1/3", "2/3", 0.8621], ["Se", "1c", "2/3", "1/3", 0.3529], ["S", "1c", "2/3", "1/3", 0.1236]], "relaxed_in": "r²SCAN", "starting_structure": "a calculated one from the Open Quantum Materials Database"}, "values": {"electron_mass_mₑ": 2.2, "electron_masses_by_direction_mₑ": {"in the ab plane": 1.5, "along c": "over 50"}, "electron_density_of_states_mass_mₑ": 2.7, "effective_density_of_conduction_states_at_300_K_per_cm3": 1.1e+20, "distance_to_the_next_conduction_band_of_its_spin_eV": 0.22, "hole_mass_mₑ": 2.5, "hole_masses_by_direction_mₑ": {"in the ab plane": 1.7, "along c": "over 50"}, "hole_density_of_states_mass_mₑ": 4.0, "effective_density_of_valence_states_at_300_K_per_cm3": 2e+20, "distance_to_the_next_valence_band_of_its_spin_eV": 0.1}, "ground_state": {"method": "r²SCAN", "program": "dft", "energy_above_hull_meV_per_atom": 59, "magnetic_order": "antiferromagnetic"}, "notes_on_the_results": {"notes": ["Electrons: 1.48 mₑ in the ab plane and 690 along c, with a harmonic mean of 2.22. Their density-of-states mass, with all bands and valleys, is 2.70 mₑ. At the edge's own wavevector, the next band of its spin lies 0.23 eV higher. Among the states within 0.1 eV of the edge, that vertical distance falls to about 0.22 eV.", "Holes: 1.66 mₑ in the ab plane and 340 along c, with a harmonic mean of 2.49. Their density-of-states mass, with all bands and valleys, is 4.01 mₑ. At the edge's own wavevector, the next band of its spin lies 0.24 eV lower. Among the states within 0.1 eV of the edge, that vertical distance falls to about 0.10 eV.", "The gap of these bands, 0.18 eV, is well under HSE06's, 1.23, but HSE06 can overstate the gaps of such compounds, so either may be the nearer.", "The real crystal may be a metal, without these band edges.", "The remaining notes are on the crystal's structure and ground state.", "A non-collinear magnetic order, of which none was calculated, is likely to be lower.", "In its magnetic order, a distortion shifts atoms by up to 0.02 Å, which is averaged out in the structure that is given.", "Calculated moments can open a gap as narrow as this crystal's in one that is really a metal, as r²SCAN's do in TaSe₂, though a real gap may also be wider."]}, "run_times": {"this_property": ["r²SCAN single point with band energies, 6 runs (32 atoms, 144 k-points, spin-polarised): from 2.2 min (bands at 33 k-points) to 13 min (bands at 320 k-points) on 16 vCPUs (Intel Xeon), summing to 41 min.", "BoltzTraP2, band interpolation and Boltzmann transport (32 atoms, 16 bands, 437 irreducible k-points): 5 s on 4 vCPUs (AMD EPYC).", "Together these used 11 vCPU-hours."]}}